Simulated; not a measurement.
{"formula": "Hf2Fe2Al", "space_group": "Cmmm", "property": "electric field gradients and quadrupole couplings", "method": {"name": "r²SCAN", "program": "dft", "known_error": "In our tests on 74 crystals, none a known magnet or with a U, 83 quadrupole couplings lay typically 10% from the measured ones, but small ones can be far off, and in four salts with nearly degenerate d orbitals Fe's Mössbauer splittings were mostly 1.6 to 3 times too large."}, "notes": ["The gradients are for atoms at rest. Vzz is the tensor's principal value of largest size. A coupling is the size of eQVzz/h, for the isotope's tabulated quadrupole moment Q (Stone, IAEA, INDC(NDS)-0833, 2021).", "Spin–orbit coupling is left out, which can move the gradients at and beside Hf. In our tests it moved some heavy elements' by next to nothing, and Bi's in Bi₂Se₃ by over half.", "The gradients are those of the magnetic state, whose order, uneven filling of the orbitals or slight distortion can give a site a gradient or an asymmetry that the structure's symmetry forbids. Where it makes a site's atoms differ, the largest is given. An NQR line leaves out the hyperfine field of that order, which would split it.", "The remaining notes are on the crystal's structure and ground state.", "r²SCAN puts the magnetic metals Cr, Fe and Co too low in energy beside many of their compounds, so one that has been made can seem unstable, most of all where that element is among its competing phases.", "r²SCAN can give a metal moments that are too large, or that the real one lacks, and can choose the wrong order."], "caution": "Some of these results are doubtful; see the notes after them.", "structure": {"cell": {"a": 3.59, "b": 13.595, "c": 3.391}, "sites": [["Hf", "4i", 0, 0.1263, 0], ["Fe", "4j", 0, 0.3041, 0.5], ["Al", "2c", 0.5, 0, 0.5]], "relaxed_in": "r²SCAN", "starting_structure": "a guess, made by putting other elements into a structure that a learned potential had relaxed, and scaling its cell"}, "values": {"sites": {"Hf": {"Vzz_1e21_V_per_m2": -6.79, "asymmetry": 0.72, "isotope": "177Hf", "quadrupole_coupling_size_MHz": 553, "highest_NQR_line_MHz": 112}, "Fe": {"Vzz_1e21_V_per_m2": 6.16, "asymmetry": 1.0}, "Al": {"Vzz_1e21_V_per_m2": -2.53, "asymmetry": 0.01, "Vzz_axis": "along b (towards a neighbouring Fe)", "isotope": "27Al", "quadrupole_coupling_size_MHz": 8.96, "highest_NQR_line_MHz": 2.69}}}, "ground_state": {"method": "r²SCAN", "program": "dft", "energy_above_hull_meV_per_atom": 190, "magnetic_order": "ferromagnetic"}, "notes_on_the_results": {"notes": ["By Löwdin's projections, Al's p orbital along the axis of Vzz holds 0.94 electrons, and the two across it 0.81 each on average. These counts move charge from anions to cations, so they compare only between sites with like neighbours, and to about 0.03 electron. In our tests an imbalance of under 0.2 electron followed the gradient poorly.", "At Hf and Fe, a coarser mesh of k-points may change the gradient by up to a quarter, or by 0.04 × 10²¹ V/m² where it is small.", "Where the asymmetry is near 1, Vzz's sign and axis say little."]}, "run_times": {"this_property": ["r²SCAN single point with electric field gradients, 2 runs (5 atoms, spin-polarised): 49 s (2,160 k-points) and 94 s (4,608 k-points) on 16 vCPUs (AMD EPYC).", "r²SCAN single point (5 atoms, 1,188 k-points, spin-polarised): 1.8 min on 4 vCPUs (AMD EPYC).", "Together these used 45 vCPU-minutes."]}}